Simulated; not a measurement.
{"material": "amorphous Hf₀.₆Si₀.₄O₁.₄₅N₀.₃₆ on InAlAs₂", "family": "amorphous insulators on silicon, germanium and other cubic channels", "design": {"channel": "InAlAs2", "host": "Hf", "guest": "Si", "share": 0.4, "nitrogen": 0.2}, "what": "one cell of amorphous Hf₀.₆Si₀.₄O₁.₄₅N₀.₃₆", "formula": "Hf23N14O55Si15", "method": "Quenched from the melt with the learned potential PET-MAD, which also gave the vibrations, and relaxed with its cell in r²SCAN (our DFT code). The gap with vibrations is from one snapshot, so its difference from the gap at rest is noisy. A gap is at Γ. It passes over one filled level for every 20 anions, and up to as many empty ones that are spread over fewer than ten atoms. The optical permittivity is from r²SCAN in VASP.", "check_against_measurements": {"summary": "This method failed its check, against internal photoemission from one group on 12 channels and photoemission from seven groups on silicon. Between channels, a change in the insulator's conduction edge over the channel's valence edge was 0.68 eV off (root mean square), where 0.5 was allowed and predicting no change gives 0.70. A change of insulator was 0.69 eV off for electrons, against 0.64, and 0.87 for holes, against 0.92. Without silica, both were about twice as far off as predicting no change. Against internal photoemission, the conduction edges of insulators other than silica lay 0.5 eV too low on silicon, on average, and 0.5 eV too high on germanium. Barriers for holes were 0.7 eV too high on average, and Al₂O₃'s and HfO₂'s on silicon 0.9 to 2.3 eV too high. Nine of the alloy channels weren't compared, SiGe among them. The channel's gap, which the barrier for electrons subtracts, is unchecked, as are the density, the permittivity and the bonds.", "properties": {}}, "caveats": ["By our own rule, a cell is partly crystallised if its cations' strongest Bragg peak is over half a perfect crystal's. Glassy ones have 0.15 to 0.4 of it, and some lie between.", "The hybrid's gaps of these glasses can miss those of real films by about 2 eV either way. Silica's is 9.9 eV against a measured 8.9 (Afanas'ev and Stesmans, 2000)."], "quench_ps": 13.8, "partly_crystallised": false, "density_g_cm3": 6.449, "optical_permittivity_zz": 3.696, "gap_ev": {"r2scan": 3.84, "hse06": 4.788, "dielectric_dependent_pbe0": 5.724, "dielectric_dependent_pbe0_with_vibrations": 5.591}, "cations": {"Hf": {"anions_around": 6.217, "median_bond_angstrom": 2.112}, "Si": {"anions_around": 4.067, "median_bond_angstrom": 1.67}}, "largest_force_left_ev_angstrom": 0.023, "structure_from_learned_potential": {"lattice_angstrom": [[11.375, 0.0, 0.0], [0.0, 11.375, 0.0], [0.0, 0.0, 11.375]], "sites_fractional": [["O", 0.9261, 0.9285, 0.7313], ["O", 0.3157, 0.4162, 0.6877], ["O", 0.9727, 0.559, 0.8839], ["O", 0.4397, 0.3218, 0.0355], ["N", 0.7441, 0.5063, 0.119], ["O", 0.3601, 0.8152, 0.8837], ["Hf", 0.8642, 0.6731, 0.5002], ["Hf", 0.6126, 0.6405, 0.1566], ["Si", 0.4679, 0.8785, 0.8107], ["Hf", 0.9182, 0.9513, 0.8973], ["Hf", 0.3231, 0.1797, 0.3686], ["Hf", 0.1165, 0.6044, 0.2655], ["Hf", 0.4258, 0.447, 0.3827], ["N", 0.2396, 0.8412, 0.5654], ["O", 0.1189, 0.5455, 0.7257], ["O", 0.8723, 0.1321, 0.8883], ["Hf", 0.8562, 0.5082, 0.2675], ["O", 0.6855, 0.3717, 0.9176], ["O", 0.6319, 0.787, 0.2786], ["Si", 0.7767, 0.8298, 0.2606], ["O", 0.3919, 0.1232, 0.5245], ["O", 0.0698, 0.961, 0.4358], ["Si", 0.6805, 0.5022, 0.9827], ["Hf", 0.4376, 0.6412, 0.8955], ["O", 0.5079, 0.5161, 0.7597], ["O", 0.7681, 0.8568, 0.9251], ["N", 0.4585, 0.9513, 0.6855], ["O", 0.3402, 0.6462, 0.7239], ["N", 0.55, 0.988, 0.1895], ["Si", 0.0636, 0.0739, 0.3456], ["Si", 0.8101, 0.9248, 0.6414], ["Hf", 0.3794, 0.9447, 0.5256], ["O", 0.9813, 0.345, 0.0055], ["Si", 0.5176, 0.8795, 0.2896], ["O", 0.0768, 0.0461, 0.9141], ["N", 0.6246, 0.1719, 0.2925], ["N", 0.9354, 0.1502, 0.3775], ["O", 0.9959, 0.8076, 0.988], ["Hf", 0.3587, 0.4787, 0.1047], ["O", 0.3576, 0.097, 0.0953], ["O", 0.7127, 0.0027, 0.7112], ["N", 0.4749, 0.234, 0.7585], ["Si", 0.6622, 0.7617, 0.9212], ["Si", 0.399, 0.5284, 0.6631], ["O", 0.0336, 0.7488, 0.5578], ["O", 0.8773, 0.1959, 0.1561], ["O", 0.2552, 0.9161, 0.0571], ["O", 0.156, 0.2451, 0.1356], ["Hf", 0.4468, 0.9218, 0.0537], ["O", 0.1833, 0.1679, 0.6771], ["O", 0.5105, 0.8899, 0.4289], ["Hf", 0.041, 0.1886, 0.7724], ["O", 0.5776, 0.3682, 0.4198], ["O", 0.1736, 0.26, 0.8892], ["Si", 0.8658, 0.1381, 0.5136], ["N", 0.6655, 0.1548, 0.0662], ["O", 0.7935, 0.3383, 0.3278], ["O", 0.3279, 0.3261, 0.4743], ["O", 0.1576, 0.1747, 0.3849], ["N", 0.7331, 0.6294, 0.9207], ["O", 0.1568, 0.7626, 0.3614], ["Hf", 0.3307, 0.2472, 0.6427], ["N", 0.5207, 0.9851, 0.9046], ["O", 0.7413, 0.2126, 0.5046], ["O", 0.9772, 0.5886, 0.1492], ["O", 0.329, 0.4635, 0.9087], ["O", 0.3095, 0.6445, 0.0214], ["Hf", 0.2226, 0.8843, 0.2417], ["Hf", 0.1766, 0.7115, 0.6777], ["Hf", 0.8085, 0.2454, 0.0024], ["Si", 0.0668, 0.3547, 0.1208], ["N", 0.5316, 0.5291, 0.0042], ["O", 0.7833, 0.7911, 0.606], ["Hf", 0.1866, 0.7746, 0.982], ["Si", 0.6806, 0.0697, 0.1945], ["O", 0.988, 0.5861, 0.3821], ["Hf", 0.5648, 0.0763, 0.7585], ["O", 0.1523, 0.7383, 0.153], ["Hf", 0.1768, 0.0959, 0.0563], ["O", 0.7912, 0.7391, 0.15], ["O", 0.9397, 0.1759, 0.6292], ["O", 0.859, 0.8008, 0.3677], ["Hf", 0.4984, 0.1948, 0.1416], ["O", 0.1345, 0.7856, 0.8172], ["O", 0.4855, 0.5418, 0.2329], ["Hf", 0.4881, 0.37, 0.8702], ["O", 0.1642, 0.4573, 0.072], ["N", 0.9968, 0.377, 0.249], ["O", 0.8942, 0.5568, 0.6435], ["O", 0.3127, 0.996, 0.354], ["O", 0.0032, 0.3687, 0.7693], ["O", 0.4235, 0.5491, 0.5264], ["O", 0.8367, 0.9994, 0.5234], ["Si", 0.1184, 0.8361, 0.4809], ["O", 0.5649, 0.7653, 0.8059], ["O", 0.7803, 0.9682, 0.2206], ["O", 0.3999, 0.3006, 0.2567], ["Hf", 0.8927, 0.6632, 0.0131], ["Si", 0.675, 0.2702, 0.3901], ["Hf", 0.1463, 0.4248, 0.8901], ["N", 0.1047, 0.0198, 0.209], ["N", 0.5541, 0.7637, 0.0294], ["O", 0.4016, 0.823, 0.2225], ["Si", 0.9092, 0.2593, 0.2795], ["O", 0.2701, 0.512, 0.2721], ["O", 0.7581, 0.5834, 0.3888], ["Si", 0.9778, 0.5119, 0.7443]]}, "structure_after_r2scan": {"lattice_angstrom": [[11.046, 0.119, -0.388], [0.119, 11.533, 0.275], [-0.388, 0.275, 11.345]], "sites_fractional": [["O", 0.9352, 0.8897, 0.7185], ["O", 0.3641, 0.4055, 0.6945], ["O", 0.9736, 0.5408, 0.8798], ["O", 0.4322, 0.325, 0.0262], ["N", 0.7497, 0.5121, 0.123], ["O", 0.3459, 0.8312, 0.8781], ["Hf", 0.8625, 0.6695, 0.484], ["Hf", 0.6227, 0.6378, 0.1798], ["Si", 0.4572, 0.897, 0.8097], ["Hf", 0.8943, 0.9516, 0.8667], ["Hf", 0.301, 0.1961, 0.354], ["Hf", 0.1233, 0.624, 0.2706], ["Hf", 0.4221, 0.4531, 0.3871], ["N", 0.2471, 0.8453, 0.5764], ["O", 0.1192, 0.5333, 0.7184], ["O", 0.7985, 0.1165, 0.8795], ["Hf", 0.8711, 0.5017, 0.2652], ["O", 0.6886, 0.3839, 0.9237], ["O", 0.6426, 0.7987, 0.2799], ["Si", 0.7863, 0.8367, 0.2504], ["O", 0.4026, 0.1318, 0.5034], ["O", 0.0629, 0.9581, 0.4343], ["Si", 0.6767, 0.5109, 0.9875], ["Hf", 0.4288, 0.6486, 0.9003], ["O", 0.5288, 0.5279, 0.7735], ["O", 0.7651, 0.8501, 0.9348], ["N", 0.4648, 0.985, 0.6906], ["O", 0.3461, 0.6407, 0.7178], ["N", 0.5534, 0.0007, 0.1919], ["Si", 0.0531, 0.0727, 0.3452], ["Si", 0.8083, 0.8992, 0.6322], ["Hf", 0.388, 0.9545, 0.5272], ["O", 0.9854, 0.2783, 0.0244], ["Si", 0.527, 0.8928, 0.2953], ["O", 0.0491, 0.06, 0.8942], ["N", 0.6269, 0.1802, 0.2895], ["N", 0.9205, 0.141, 0.3808], ["O", 0.9915, 0.8157, 0.9725], ["Hf", 0.367, 0.4733, 0.1076], ["O", 0.3481, 0.1011, 0.0858], ["O", 0.7294, 0.967, 0.727], ["N", 0.5126, 0.2308, 0.768], ["Si", 0.651, 0.7648, 0.9286], ["Si", 0.422, 0.5329, 0.6657], ["O", 0.0375, 0.7424, 0.5465], ["O", 0.8298, 0.1868, 0.1707], ["O", 0.2384, 0.9321, 0.0522], ["O", 0.1836, 0.2385, 0.1692], ["Hf", 0.4431, 0.9267, 0.0585], ["O", 0.2171, 0.1805, 0.6846], ["O", 0.5192, 0.8955, 0.4351], ["Hf", 0.0671, 0.1896, 0.7616], ["O", 0.5742, 0.3632, 0.4316], ["O", 0.1816, 0.2532, 0.9071], ["Si", 0.8612, 0.122, 0.5162], ["N", 0.6418, 0.1642, 0.0528], ["O", 0.7905, 0.3431, 0.3396], ["O", 0.3208, 0.3316, 0.4675], ["O", 0.1425, 0.1707, 0.4006], ["N", 0.7271, 0.6345, 0.9195], ["O", 0.1675, 0.7733, 0.3637], ["Hf", 0.3704, 0.2378, 0.6347], ["N", 0.524, 0.9804, 0.9157], ["O", 0.74, 0.2063, 0.514], ["O", 0.9884, 0.5861, 0.148], ["O", 0.3216, 0.4771, 0.9018], ["O", 0.3035, 0.6466, 0.0249], ["Hf", 0.2178, 0.8994, 0.2386], ["Hf", 0.1759, 0.7021, 0.6775], ["Hf", 0.7912, 0.2403, 0.995], ["Si", 0.0739, 0.3326, 0.1308], ["N", 0.527, 0.529, 0.0137], ["O", 0.7726, 0.7755, 0.5844], ["Hf", 0.183, 0.7836, 0.981], ["Si", 0.6932, 0.0876, 0.1908], ["O", 0.9961, 0.5798, 0.3825], ["Hf", 0.6097, 0.0799, 0.8021], ["O", 0.15, 0.7535, 0.1525], ["Hf", 0.1633, 0.1113, 0.0489], ["O", 0.8013, 0.7441, 0.1479], ["O", 0.949, 0.1463, 0.6329], ["O", 0.8776, 0.8029, 0.3606], ["Hf", 0.4885, 0.1973, 0.1432], ["O", 0.1275, 0.7443, 0.8222], ["O", 0.4885, 0.544, 0.2407], ["Hf", 0.4871, 0.3728, 0.8637], ["O", 0.1575, 0.4366, 0.0692], ["N", 0.9881, 0.3555, 0.2433], ["O", 0.8869, 0.5499, 0.6299], ["O", 0.3079, 0.0098, 0.35], ["O", 0.0034, 0.36, 0.7653], ["O", 0.4352, 0.5533, 0.5275], ["O", 0.819, 0.989, 0.5207], ["Si", 0.1246, 0.8374, 0.482], ["O", 0.5489, 0.7761, 0.8094], ["O", 0.7879, 0.9731, 0.2089], ["O", 0.3976, 0.3214, 0.2465], ["Hf", 0.8907, 0.6739, 0.0096], ["Si", 0.6717, 0.2699, 0.3949], ["Hf", 0.1506, 0.4232, 0.892], ["N", 0.089, 0.0323, 0.2055], ["N", 0.5497, 0.7599, 0.0381], ["O", 0.4037, 0.8381, 0.228], ["Si", 0.8902, 0.2536, 0.284], ["O", 0.2668, 0.5199, 0.2726], ["O", 0.7506, 0.5945, 0.3546], ["Si", 0.9745, 0.5039, 0.7383]]}, "run_times": ["r²SCAN and HSE06 on the channel's crystal in our DFT code (8 atoms): 322 s on 16 vCPUs (Intel Xeon).", "melt, quench and vibrations of the glass with PET-MAD, 6 runs (107 atoms): 1,753 to 2,466 s each on 4 vCPUs (AMD EPYC).", "r²SCAN relaxation of the glass in our DFT code, 6 runs (107 atoms): 233 to 1,098 s each on 16 vCPUs (Intel Xeon).", "levels of the glass in our DFT code, once with HSE06 and twice with dielectric-dependent PBE0, 6 runs (107 atoms): 593 to 858 s each on 16 vCPUs (Intel Xeon).", "melt and quench of the insulator on the channel with PET-MAD, 10 runs (248 atoms): 673 to 1,299 s each on 16 vCPUs (AMD EPYC, Intel Xeon).", "r²SCAN relaxation of the stack in our DFT code, 10 runs (248 atoms): 356 to 1,072 s each on 16 vCPUs (AMD EPYC, Intel Xeon)."]}